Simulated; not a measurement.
{"formula": "Eu2YbSbO6", "space_group": "P2_1/c", "property": "magnetic ordering temperature, exchange couplings and magnons", "method": {"name": "r²SCAN+U (U = 5.4 eV on Eu) linear response, with a classical Monte Carlo", "program": "The DFT code and UppASD 6.0.2", "known_error": "In our tests its ordering temperature was within a fifth of the measured one for two antiferromagnetic insulators of Eu, but up to nearly twice it for two ferromagnetic ones and for MnF₂, and 14 to 41% too low for 9 of 12 insulators of 3d elements."}, "notes": ["These values belong to the calculated collinear order, which may well not be the real one, and another order would have others.", "The spins are turned slightly, with all the electrons free to relax, and the energy is mapped on E = −Σ J e·e over pairs of unit vectors, so a positive J favours parallel spins.", "The response is on a k-mesh of 360 points, with 212 empty bands and a smearing of 0.1 eV.", "The Curie–Weiss temperature is much rougher than an ordering temperature, and can have the wrong sign where couplings compete.", "With the same couplings, quantum spins S would have mean-field and Curie–Weiss temperatures (S + 1)/S times as large as these classical ones.", "The model leaves out the spins' dipolar energy, which matters where they order at a few kelvin.", "With a U the couplings and magnons may still be too strong. Classical spins order too low, which can hide that in the temperature.", "The remaining notes are on the crystal's structure and ground state.", "r²SCAN can make the volume of a compound of divalent Eu 5% too small. r²SCAN binds trivalent Yb too weakly, by about 0.6 eV for each Yb atom beyond its usual error, and divalent YbCl₂ by 0.4, in our tests against measurement. It also puts Yb's filled 4f levels too high, which narrows the gap of a compound of divalent Yb or closes it.", "r²SCAN puts europium's filled 4f states too high, so the real gap may be much wider than r²SCAN's.", "r²SCAN can choose the wrong magnetic order, or give one to a crystal that really has none."], "caution": "Some of these results are doubtful; see the notes after them.", "values": {"curie_temperature_K": null}, "structure": {"cell": {"a": 5.74, "b": 5.875, "c": 9.983, "beta": 124.91}, "sites": [["Eu", "4e", 0.2628, 0.0472, 0.7491], ["Yb", "2a", 0, 0, 0], ["Sb", "2d", 0.5, 0, 0.5], ["O", "4e", 0.1705, 0.0329, 0.267], ["O", "4e", 0.2715, 0.6926, 0.0488], ["O", "4e", 0.3668, 0.2229, 0.0547]], "relaxed_in": "r²SCAN", "starting_structure": "a guess, made by putting other elements into another crystal's structure, and relaxing or resizing it with learned potentials"}, "ground_state": {"method": "r²SCAN", "program": "dft", "energy_above_hull_meV_per_atom": 6, "magnetic_order": "ferrimagnetic", "kind_of_order_is_decided_in_this_method": false}, "notes_on_the_results": {"notes": ["Because of the f moments of Yb, none of the figures below is given as a value.", "In this calculation it has a gap of only 0.08 eV. That is judged on a k-mesh, between whose points so narrow a gap may close. Its spins are Eu 6.49 μB, with what they induce around them. The moment on Yb (0.74 μB) counts as induced, and not as a spin. Spin–orbit coupling is left out, and the functional describes the f moments of Yb badly, so what follows may be far from the truth.", "The chief couplings in meV, each with the first atom's number of such neighbours: Eu–Eu +0.32 (2 at 4.00 Å), +0.59 (1 at 4.12 Å), +0.81 (1 at 4.15 Å), +0.52 (2 at 4.22 Å), +0.25 (2 at 5.54 Å), +0.15 (2 at 5.54 Å), +0.23 (2 at 6.10 Å), +0.17 (2 at 6.10 Å). They are chosen by strength, number and nearness, and the strongest left out is Eu–Eu +0.89 (1 at 7.62 Å).", "All of one atom's couplings add up to: Eu +6.99 meV. The model fades them out between 7 and 14 Å, and each sum is of the faded ones, though the chief couplings are given whole. Couplings that aren't listed change these sums markedly.", "In the model this order is stable against every small turn, so no spiral, canting or other order lies lower.", "In a classical Monte Carlo (UppASD) it orders at 23 K, against 27 K in mean field. The Curie–Weiss temperature is +27 K for these classical spins.", "Magnons, by UppASD's linear spin-wave theory without anisotropy: their band is 2.8 meV wide, and the stiffness D of ħω = Dq² is 11 meV Å², the geometric mean of three principal values that run from 7.7 to 13. That is an exchange stiffness A of 0.40 pJ/m.", "In our tests this response put near neighbours' couplings up to about 4 meV too far in favour of the order that it started from. With couplings as weak as these, that can decide whether the order is stable, and raise its temperature and its magnons' energies and speeds.", "The remaining notes are on the crystal's structure and ground state.", "The magnetic order is undecided, since the lowest states are too close to rank with confidence."]}, "run_times": {"this_property": ["r²SCAN+U single point (20 atoms, 60 k-points, spin-polarised, light settings): 75 s on 16 vCPUs (Intel Xeon).", "r²SCAN+U single point with exchange couplings (20 atoms, 360 k-points, spin-polarised): 2.7 h on 32 vCPUs (Intel Xeon).", "UppASD, classical Heisenberg Monte Carlo temperature scan with the model's ground state and spin waves (4 spins and 332 couplings per cell, supercells of some thousands of spins): 23 s on 16 vCPUs (AMD EPYC).", "Together these used 85 vCPU-hours."]}}